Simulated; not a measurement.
{"film": "Mo", "face": "Mo(110)", "precursor": "MoCp(CO)2(NO)", "co_reactants": ["NH3", "H2"], "abbreviations": {"CpH": "cyclopentadiene, C5H6", "Cp": "cyclopentadienyl, C5H5"}, "about": "A calculated cycle of thermal atomic layer deposition (ALD), in growth on one face of the film itself, so it says nothing of nucleation on another material. Its values are calculated, and use a measurement only where they say so. The precursor and the process may never have been tried, and volatility wasn't calculated. * marks an adsorbed species, (g) a gas and (s) a solid. Formulas show which atoms are joined, and no multiple bonds.", "caveat": "In rev-vdW-DF2's tests of this slab with Cl, CO and an adatom, a finer k-mesh than the energies' moved an energy of adsorption by up to 0.03 eV (1.5%), a wider cell (where the site was the same) by 0.02 eV (0.8%), and more held layers by 0.02 eV (0.9%), where the percentages are of those energies' mean size. ", "series": ["Thermal ALD on Mo(110) with NH3 and then H2, in which the metal's precursor changes", "Thermal ALD on Mo(110) from MoCp(CO)2(NO), in which the co-reactant changes", "Thermal ALD from MoCp(CO)2(NO) and NH3 and then H2, in which the film or its face changes"], "conditions": "MoCp(CO)2(NO) at 10 Pa for 2 s, then NH3 at 100 Pa for 10 s, then H2 at 100 Pa for 10 s, each followed by 5 s in vacuum.", "method": {"slab": "The slab was cut from the crystal at rev-vdW-DF2's lattice (a = 3.149 Å), and is 6.7 Å thick, with its lowest 50% of atoms held.", "dft": "Plane-wave PAW DFT in our DFT code. Each adsorbed fragment and each step was calculated alone on a slab about 11 to 14 Å wide. Learned potentials proposed poses and paths, and rev-vdW-DF2 gave the structures and the adsorbates' harmonic vibrations. r²SCAN+rVV10, optB88-vdW and RPBE are single points on those. optB88-vdW is close kin to rev-vdW-DF2, so their agreement shows little. RPBE has no dispersion, and can leave a molecule unbound on those structures, which acts as a false barrier to its landing, so its kinetics means little for bulky precursors.", "network": "The steps were listed by rule: the loss of each ligand, the scissions of small fragments, chosen transfers of H and of ligands, and the ways to volatile products. A step outside that list may be faster. A metal complex or silane that any of our cycles doses is taken only in the pose in which it lands, even where a step makes it on the face. Some have a form that is lower by 0.2 to about 2 eV, so such a step can be far too slow. A larger ligand breaks down only by the one or two routes that a rough search with the learned potential PET-MAD found easiest, and takes H in one order. That choice matters: for one Ru precursor, adding other cycles' carbon fragments cut the growth 7 to 600 times, and the precursor's own deposition thousands of times.", "rates": "Harmonic transition-state theory, on the adsorbates' own modes less a saddle's lowest, with those under 50 cm⁻¹ raised to that, and ideal gases with their full entropy. There's no tunnelling, and equivalent paths count once. Diffusion and a molecule's landing in its adsorbed state are assumed to have no barrier. An atom joins or leaves a solid, with no barrier, as a bare adatom. On a flat face a lone one usually lies well above the solid, so the last ligand may leave more easily at a real step or island. A metal atom can also do so with one of the face's O, as at a kink, and in a further run with one halogen. Either can give etching, which may or may not be real. Where DFT's layers of a compound film's own elements, or of Al or Zn, gather into islands, atoms also pass straight between those and the solids, which can speed etching as well as growth, though a step's values are a lone adatom's. Other atoms first have to leave theirs.", "simulation": "Our own mean-field rate equations, with 15 sites a nm² and nothing fitted to measurements, ran from the clean face for up to 100 cycles. Residues can go on building up for thousands, so even a growth that isn't marked as still changing may later fall, or stop. By-products never return, one with a metal, Si or B but no C or H leaves no faster than its vapour pressure in that functional allows (where it isn't also a reactant, and the calculated solids and 100 Pa of O2 can make it up; RPBE's is often many powers of ten above the others', and can give false etching), and the face keeps its structure. In a cycle, residues stay on top and block the face, and a solid that their chemical potentials favour is only noted. The precursor was also run by itself, on the steps that all its cycles on this face share, and once more with its metal's carbides, nitrides, oxides and phosphides free to grow and one atomic layer of the film within reach. Any carbon of its own can also become graphite, with no barrier, in a third such run, and in no other. In those three its own O, and its N except on a nitride, are crowded as its other fragments are. No other solid has a surface of its own, so the model can miss the growth of an oxide that ends a real window. The cycles ended sooner only where they repeated exactly, or were very slow to integrate. Any others are marked as still changing if their deposit varied by over 5% plus 0.005 atoms a nm² in the last 30, unless they swing. A swing's mean can depend on the time steps. Bare foreign adatoms that are under 1e-20 a site name no solid, unless the face also holds islands of them, or bare carbon chains.", "crowding": "A fragment's binding weakens as in DFT's layers of it, or of one with the same two or more atoms other than H, and steeply beyond the densest, which a small cell can make too sharp for a large ligand. Any other, and NH3, is raised by the layer's spreading pressure times its van der Waals footprint, and if it's volatile by at most its binding. Any attraction in DFT's layers is left out, unless single atoms gather into islands. A gas with a calculated vapour pressure counts as volatile above 1e-4 Pa, a sharp switch that can itself start or stop the growth. Only this cycle's own layers lend their curves, so another cycle on this face may crowd the same fragment differently. A molecule that may lie on top of the layer takes almost no room, so one that evaporates slowly can pile up past a layer. A metal complex's saddle is raised as its reactants are, and any other by the mean of its two sides. There are no hydrogen bonds between unlike species, so NH3 and H2O are hindered too much. In 5678 of our rev-vdW-DF2 calculations of a fragment or a saddle in a layer of another, made after this rule was chosen, the mean rise was 0.52 eV, and 0.80 eV by this rule, whose mean error was 0.50 eV (77% of the rises' mean size). 40% of those layers were of O, CO, Cl or F, and 75% on pure metals. A full layer can jam, since a step's products need their whole size in it, which can give a false lack of growth. Growth can be very sensitive to those sizes: making one residue 7% smaller cut one cycle's a hundredfold, and giving fragments that differ only in H their own sizes, in place of one, moved some onsets by over 200 K, in several functionals alike. The model also assumes that H crowds only H, that bare metal atoms crowd only each other, that a co-reactant's own O, N, halogen, Si, B, Al or Zn species crowd only each other (but for O beside a halide or oxide precursor), and that all the rest crowd each other. In DFT's layers those groups do crowd each other. The assumption stands in for a real layer's defects and for reactions on top of it, so the groups' amounts can add up to more than a real face holds. One further run has a single group. Where a layer was calculated in two cells, and its lone fragment binds more strongly in the wider one than in the narrower, that gain is left out, as is any smaller repulsion."}, "checks_against_measurements": ["This model missed our pass mark against published processes (70% of each outcome right, and temperatures within 50 K, better than guessing their median and 75% in order). So did an earlier version, whose cases guided its changes. It ran at its own doses, on flat faces, and is fitted to no case, but wasn't built blind to any. Growth counted, self-limited or not, at any temperature that the paper tried, unless one foreign solid stayed favoured. The figures are rev-vdW-DF2's. Its new cases are too few for a pass. Of 6 processes that grew the metal, it grew it in 3, but all of those are just old cases with one more dose. In 6 that grew an oxide or a nitride, it grew no metal, but nothing else either. For 7 precursors, its temperatures of decomposition were a mean 219 K from the published ones (42% of the absolute temperature; +162 K with its sign), or 120 K (23%; +40 K) if their carbon can become graphite, against 85 K for guessing their median. Many of the published ones are only upper bounds, and one is disputed. On the old cases, which are no test of the changes, it grew the metal in 19 of the 24 that did (RPBE in 4, and rev-vdW-DF2 in 2 if every adsorbate crowds every other), and wrongly in 3 of the 11 that didn't. It was off by 78 K (16%; +58 K) in 18 lowest reported temperatures of growth, against 47 K for guessing, and by 267 K (50%; +255 K) in 8 of decomposition, or 126 K (24%; +37 K) with graphite, against 86 K. Temperatures outside 50 to 650 °C count as those ends, and without graphite 9 of the 15 precursors didn't decompose below 650 °C. Most of the processes that grew the metal burn the ligands of Ru, Rh or Ir, and none confirms the model's growth from a chloride, or of a silicide or an aluminide.", "Against the tabulated enthalpies of 26 whole reactions of 12 precursors (halides, carbonyls and RuO₄), for each molecule of precursor, the mean absolute error was 1.57 eV (47% of the mean size) in rev-vdW-DF2, 1.59 (47%) in r²SCAN+rVV10, 1.94 (57%) in optB88-vdW and 1.76 (52%) in RPBE. Every one was too far uphill in every method, so the methods' spread doesn't show this error. VASP repeated three of them in all but RPBE, and was a further 0.05 to 0.36 eV uphill (2% to 13% of the error). In rev-vdW-DF2, 93 differences between them of over 0.3 eV (5.1 on average) were 15% off, and 95% had the right sign. So rev-vdW-DF2 missed our pass mark (0.5 eV and 15%). For 3 that burn two precursors' ligands, the mean absolute error was 5.53 eV (8.9% of the mean size) in rev-vdW-DF2, 4.46 (7.1%) in r²SCAN+rVV10, 5.67 (9.1%) in optB88-vdW and 4.88 (7.8%) in RPBE. So rev-vdW-DF2 missed our pass mark (the same).", "Against 15 barriers of small molecules on Ru, Rh, Ir and NiAl, derived from measurements (three are those of functionals that match molecular beams, one of them RPBE), the mean absolute error was 0.41 eV (46% of the mean size) in rev-vdW-DF2, 0.50 (55%) in r²SCAN+rVV10, 0.35 (39%) in optB88-vdW and 0.16 (18%) in RPBE. On average rev-vdW-DF2 put the 7 from the gas 0.56 eV (77%) too low, the 5 splittings on the surface 0.29 eV (31%) too low and the 3 recombinations 0.28 eV (22%) too high. In rev-vdW-DF2, 29 differences between them of over 0.2 eV (0.87 on average) were 58% off, and 86% had the right sign. So rev-vdW-DF2 missed our pass mark (0.2 eV and 25%, with differences under 50% off and 85% right in sign). RPBE met it. Trends between faces are barely tested. No measured case had a halogen, a precursor or a large ligand, or was on Mo or a silicide.", "Against 9 binding energies of H, O and small molecules on Ru, Rh and Ir, derived from measurements, the mean absolute error was 0.33 eV (29% of the mean size) in rev-vdW-DF2, 0.49 (43%) in r²SCAN+rVV10, 0.33 (29%) in optB88-vdW and 0.29 (25%) in RPBE. In rev-vdW-DF2, all of them were too strong. RPBE's error is mostly that of NH₃ and two alkanes, which it binds too weakly or not at all. In rev-vdW-DF2, 7 differences between them of over 0.2 eV (0.61 on average) were 25% off, and 100% had the right sign. So rev-vdW-DF2 missed our pass mark (0.2 eV and 25%, with differences under 50% off and 85% right in sign). Trends between faces are barely tested. No measured case had a halogen, a precursor or a large ligand, or was on Mo or a compound."], "this_network": {"fragments": 91, "steps": {"with a saddle": 134, "with no saddle on their lowest proposed path": 4, "with an estimated top": 7}, "layers": 18}, "how_steps_are_given": "Each functional's list is the reaction energy and the barrier (electronic, in eV), and log10 of the rate constant per second at 200, 300 and 400 °C. All are for the bare face, and count from reactants that lie apart, so crowding changes them. A rate is the constant times each reactant's coverage, and a landing's is for one site at its dose's pressure. The bonds and the prefactor are rev-vdW-DF2's, and the prefactor goes with the electronic barrier at 300 °C. The lists of fastest steps rank only scissions, chosen transfers and desorption, and not additions or most other reverse steps, which may be faster.", "cycle": {"simulation": "rev-vdW-DF2's at 400 °C", "outcome": "self-limited growth, with solid MoC favoured", "its last cycle's balance for each Mo atom, to two figures, without traces but with side reactions, which an endless supply of gas can make huge": "MoCp(CO)2(NO)(g) + 9.1 NH3(g) → Mo(s) + 0.059 C2H4(g) + 4.2 HCN(g) + 2.9 CO(g) + 14 H2(g) + 3 N2(g)", "route": "One closed route along that cycle's net flows, for one unit of Mo. Others run beside it, so its net reaction needn't be the balance. On balance this route takes up no H2.", "net": {"reaction": "MoCp(CO)2(NO)(g) + 3 NH3(g) → Mo(s) + 4 HCN(g) + 3 CO(g) + 5 H2(g)", "electronic energy, and free energy at 200, 300 and 400 °C with each gas at 1 bar, in eV": {"rev-vdW-DF2": [9.32, 2.56, 1.43, 0.3], "r²SCAN+rVV10": [10.12, 3.35, 2.23, 1.1], "optB88-vdW": [8.86, 2.1, 0.97, -0.16], "RPBE": [8.47, 1.7, 0.58, -0.55]}, "agreement": "The functionals agree on the sign at 300 °C, where they differ by up to 1.65 eV, or 127% of its mean size.", "by_other_methods": {"about": "Enthalpy at 298 K, partly from measurement. The gases and the solid's free atoms are in each method, in Gaussians, with rev-vdW-DF2's vibrations. The atoms condense by their elements' measured enthalpies of sublimation (CRC Handbook, 2000), and a compound forms from its elements in rev-vdW-DF2. It has no spin–orbit coupling, whose lowering of a heavy atom would put deposition further downhill. No rate or simulation uses it. Against the tabulated enthalpies of 12 reductions of gaseous halides and oxides by H₂, the mean absolute error was 0.46 eV (20% of the mean size) in ωB97M-V, 0.55 (23%) in ωB97M(2) and 0.35 (15%) in CCSD(T). So ωB97M-V missed our pass mark (0.5 eV and 15%). On the 26 reactions by which the slabs' methods were checked, the mean absolute error was 0.72 eV (21% of the mean size) in ωB97M-V, 0.85 (25%) in ωB97M(2) and 0.32 (9.4%) in CCSD(T). On the 3 that burn ligands, the mean absolute error was 1.68 eV (2.7% of the mean size) in ωB97M-V, 1.68 (2.7%) in ωB97M(2) and 0.32 (2.1%) in CCSD(T) (on the 1 that gave a value). No scored case had Rh or Ir.", "enthalpy_at_25_°C_eV": {"CCSD(T)": 5.57, "ωB97M-V": 5.42, "ωB97M(2)": 6.23}}}, "doses": [{"dose": "MoCp(CO)2(NO)", "sum": "MoCp(CO)2(NO)(g) → Mo(s) + 3 CO(g) + 5/2 H2(g) + 2 C2* + N*", "steps": [{"step": "MoCp(CO)2(NO)(g) → MoCp(CO)2(NO)*", "rev-vdW-DF2": [-6.14, 0.0, 3.7, 3.7, 3.6], "r²SCAN+rVV10": [-6.77, 0.0, 3.7, 3.7, 3.6], "optB88-vdW": [-5.96, 0.0, 3.7, 3.7, 3.6], "RPBE": [-3.51, 0.0, 3.7, 3.7, 3.6]}, {"step": "MoCp(CO)2(NO)* → MoCpN(CO)2* + O*, with no saddle by assumption", "note": "Many starts of MoCp(CO)2(NO)* fell apart as they relaxed on the learned potential PET-MAD, so the simulation lets it split and rejoin with no saddle, beside any path that has one. DFT didn't test that.", "reaction_energy_eV": {"rev-vdW-DF2": -3.84, "r²SCAN+rVV10": -4.08, "optB88-vdW": -3.86, "RPBE": -3.71}}, {"step": "MoCpN(CO)2* → MoCpN(CO)* + CO*", "rev-vdW-DF2": [0.58, 1.05, 2.3, 4.2, 5.6], "r²SCAN+rVV10": [0.51, 1.08, 2.0, 4.0, 5.4], "optB88-vdW": [0.52, 1.01, 2.7, 4.6, 5.9], "RPBE": [0.33, 0.98, 3.0, 4.9, 6.1], "bonds_at_the_saddle": "Mo–C 2.70 Å", "log10_prefactor": 13.5}, {"step": "MoCpN(CO)* → MoCpN* + CO*", "rev-vdW-DF2": [0.7, 0.82, 4.5, 6.0, 7.1], "r²SCAN+rVV10": [0.72, 0.92, 3.4, 5.2, 6.4], "optB88-vdW": [0.74, 0.75, 5.2, 6.7, 7.7], "RPBE": [0.97, 0.97, 4.1, 5.8, 7.0], "bonds_at_the_saddle": "Mo–C 2.83 Å", "log10_prefactor": 13.2}, {"step": "MoCpN* → Mo(Cp)* + N*", "rev-vdW-DF2": [0.36, 0.99, 2.7, 4.6, 5.8], "r²SCAN+rVV10": [0.37, 1.02, 2.4, 4.3, 5.6], "optB88-vdW": [0.39, 0.96, 3.0, 4.8, 6.1], "RPBE": [0.41, 0.93, 3.3, 5.1, 6.3], "bonds_at_the_saddle": "Mo–N 3.02 Å", "log10_prefactor": 13.3}, {"step": "Mo(Cp)* → Mo* + (Cp)*", "rev-vdW-DF2": [-0.03, 0.15, 11.0, 11.3, 11.5], "r²SCAN+rVV10": [-0.05, 0.18, 10.7, 11.1, 11.3], "optB88-vdW": [-0.07, 0.11, 11.4, 11.7, 11.9], "RPBE": [-0.12, 0.11, 11.4, 11.6, 11.8], "bonds_at_the_saddle": "Mo–C 3.27 Å", "log10_prefactor": 12.6}, {"step": "(Cp)* → CHCHCHCHCH*", "rev-vdW-DF2": [-0.53, 0.63, 6.7, 7.8, 8.6], "r²SCAN+rVV10": [-0.61, 0.65, 6.6, 7.7, 8.5], "optB88-vdW": [-0.52, 0.66, 6.4, 7.6, 8.4], "RPBE": [-0.46, 0.69, 6.2, 7.4, 8.2], "bonds_at_the_saddle": "C–C 2.00 Å", "log10_prefactor": 13.4}, {"step": "CHCHCHCHCH* → CHCHCCHCH* + H*", "rev-vdW-DF2": [-0.44, 0.43, 10.5, 11.0, 11.4], "r²SCAN+rVV10": [-0.53, 0.4, 10.7, 11.2, 11.6], "optB88-vdW": [-0.42, 0.48, 9.9, 10.5, 11.0], "RPBE": [-0.38, 0.49, 9.8, 10.5, 10.9], "bonds_at_the_saddle": "C–H 1.54 Å", "log10_prefactor": 14.8}, {"step": "CHCHCCHCH* → CHCHC* + C2H2*", "rev-vdW-DF2": [-0.74, 0.59, 7.0, 8.1, 8.9], "r²SCAN+rVV10": [-0.89, 0.61, 6.8, 7.9, 8.7], "optB88-vdW": [-0.68, 0.65, 6.4, 7.6, 8.4], "RPBE": [-0.75, 0.61, 6.9, 8.0, 8.8], "bonds_at_the_saddle": "C–C 1.98 Å", "log10_prefactor": 13.3}, {"step": "CHCHC* → CHC* + CH*", "rev-vdW-DF2": [-0.91, 0.38, 9.2, 9.9, 10.3], "r²SCAN+rVV10": [-1.03, 0.37, 9.4, 10.0, 10.4], "optB88-vdW": [-0.91, 0.4, 9.0, 9.7, 10.2], "RPBE": [-0.94, 0.39, 9.2, 9.8, 10.3], "bonds_at_the_saddle": "C–C 1.86 Å", "log10_prefactor": 13.2}, {"step": "C2H2* → CHC* + H*", "rev-vdW-DF2": [-0.03, 1.07, 3.5, 5.3, 6.5], "r²SCAN+rVV10": [-0.08, 1.12, 3.0, 4.8, 6.1], "optB88-vdW": [-0.01, 1.1, 3.2, 5.0, 6.3], "RPBE": [0.01, 1.12, 3.0, 4.9, 6.2], "bonds_at_the_saddle": "C–H 1.69 Å", "log10_prefactor": 14.7}, {"step": "CHC* → C2* + H*", "times": "2", "rev-vdW-DF2": [-0.15, 1.0, 3.8, 5.5, 6.6], "r²SCAN+rVV10": [-0.21, 1.02, 3.6, 5.3, 6.5], "optB88-vdW": [-0.14, 1.05, 3.3, 5.1, 6.3], "RPBE": [-0.1, 1.05, 3.3, 5.0, 6.3], "bonds_at_the_saddle": "C–H 1.39 Å", "log10_prefactor": 14.3}, {"step": "CH* → C* + H*", "rev-vdW-DF2": [-0.01, 1.11, 2.3, 4.2, 5.5], "r²SCAN+rVV10": [-0.03, 1.18, 1.5, 3.5, 4.9], "optB88-vdW": [0.04, 1.17, 1.6, 3.6, 5.0], "RPBE": [0.16, 1.24, 0.9, 3.0, 4.5], "bonds_at_the_saddle": "C–H 1.53 Å", "log10_prefactor": 13.9}, {"step": "C* + O* → CO*", "rev-vdW-DF2": [1.73, 2.56, -13.8, -9.0, -5.7], "r²SCAN+rVV10": [1.88, 2.79, -16.1, -11.0, -7.4], "optB88-vdW": [1.71, 2.54, -13.5, -8.8, -5.5], "RPBE": [1.4, 2.42, -12.3, -7.8, -4.7], "bonds_at_the_saddle": "C–O 1.88 Å", "log10_prefactor": 13.5}, {"step": "CO* → CO(g)", "times": "3", "rev-vdW-DF2": [1.97, 1.97, -4.7, -1.1, 1.4], "r²SCAN+rVV10": [2.17, 2.17, -6.7, -2.8, -0.1], "optB88-vdW": [1.91, 1.91, -4.0, -0.5, 1.8], "RPBE": [1.45, 1.45, 0.9, 3.5, 5.3], "log10_prefactor": 16.2}, {"step": "2 H* → H2*, with no saddle by assumption", "times": "5/2", "note": "Many starts of H2* fell apart as they relaxed on the learned potential PET-MAD, so the simulation lets it split and rejoin with no saddle, beside any path that has one. DFT didn't test that.", "reaction_energy_eV": {"rev-vdW-DF2": 1.01, "r²SCAN+rVV10": 1.13, "optB88-vdW": 0.99, "RPBE": 0.95}}, {"step": "H2* → H2(g)", "times": "5/2", "rev-vdW-DF2": [0.4, 0.4, 10.5, 11.1, 11.6], "r²SCAN+rVV10": [0.49, 0.49, 9.5, 10.3, 10.9], "optB88-vdW": [0.35, 0.35, 11.0, 11.6, 11.9], "RPBE": [0.21, 0.21, 12.6, 12.8, 13.0], "log10_prefactor": 14.7}, {"step": "Mo* → Mo(s)", "reaction_energy_eV": {"rev-vdW-DF2": -1.12, "r²SCAN+rVV10": -1.18, "optB88-vdW": -1.03, "RPBE": -0.99}}]}, {"dose": "NH3", "sum": "3 NH3(g) + 2 C2* + N* → 4 HCN(g) + 5/2 H2(g)", "steps": [{"step": "NH3(g) → NH3*", "times": "3", "rev-vdW-DF2": [-1.12, 0.0, 5.3, 5.2, 5.2], "r²SCAN+rVV10": [-1.21, 0.0, 5.3, 5.2, 5.2], "optB88-vdW": [-1.12, 0.0, 5.3, 5.2, 5.2], "RPBE": [-0.67, 0.0, 5.3, 5.2, 5.2]}, {"step": "C2* → 2 C*", "times": "2", "rev-vdW-DF2": [0.13, 1.78, -5.2, -2.0, 0.3], "r²SCAN+rVV10": [0.1, 1.82, -5.6, -2.3, 0.1], "optB88-vdW": [0.21, 1.78, -5.1, -1.9, 0.4], "RPBE": [0.35, 1.74, -4.7, -1.5, 0.7], "bonds_at_the_saddle": "C–C 2.06 Å", "log10_prefactor": 13.7}, {"step": "NH3* + N* → NH2* + NH*", "times": "3", "rev-vdW-DF2": [-0.63, 0.58, 7.3, 8.1, 8.7], "r²SCAN+rVV10": [-0.65, 0.62, 7.0, 7.8, 8.4], "optB88-vdW": [-0.62, 0.6, 7.1, 7.9, 8.5], "RPBE": [-0.45, 0.7, 6.1, 7.1, 7.8], "bonds_at_the_saddle": "N–H 1.22 Å, N–H 1.45 Å", "log10_prefactor": 13.2}, {"step": "NH2* → NH* + H*", "times": "3", "rev-vdW-DF2": [-0.92, 0.52, 9.3, 10.0, 10.5], "r²SCAN+rVV10": [-1.03, 0.5, 9.5, 10.1, 10.6], "optB88-vdW": [-0.89, 0.59, 8.5, 9.3, 9.9], "RPBE": [-0.81, 0.62, 8.2, 9.1, 9.7], "bonds_at_the_saddle": "N–H 1.27 Å", "log10_prefactor": 14.5}, {"step": "NH* → H* + N*", "times": "6", "rev-vdW-DF2": [-0.2, 1.16, 2.6, 4.5, 5.9], "r²SCAN+rVV10": [-0.25, 1.21, 2.1, 4.1, 5.5], "optB88-vdW": [-0.2, 1.22, 2.0, 4.0, 5.4], "RPBE": [-0.2, 1.19, 2.4, 4.3, 5.7], "bonds_at_the_saddle": "N–H 1.30 Å", "log10_prefactor": 14.8}, {"step": "C* + N* → CN*", "times": "4", "rev-vdW-DF2": [0.51, 1.96, -7.7, -4.1, -1.5], "r²SCAN+rVV10": [0.58, 2.09, -9.1, -5.2, -2.5], "optB88-vdW": [0.52, 1.95, -7.5, -4.0, -1.4], "RPBE": [0.43, 1.84, -6.4, -3.0, -0.6], "bonds_at_the_saddle": "C–N 1.88 Å", "log10_prefactor": 13.2}, {"step": "CN* + H* → HCN*", "times": "4", "rev-vdW-DF2": [0.12, 1.24, 0.5, 2.8, 4.4], "r²SCAN+rVV10": [0.18, 1.32, -0.4, 2.1, 3.8], "optB88-vdW": [0.11, 1.25, 0.4, 2.7, 4.3], "RPBE": [0.08, 1.24, 0.5, 2.8, 4.4], "bonds_at_the_saddle": "C–H 1.65 Å", "log10_prefactor": 13.7}, {"step": "HCN* → HCN(g)", "times": "4", "rev-vdW-DF2": [3.36, 3.36, -18.3, -12.1, -7.8], "r²SCAN+rVV10": [3.65, 3.65, -21.4, -14.7, -10.0], "optB88-vdW": [3.23, 3.23, -16.9, -11.0, -6.8], "RPBE": [2.58, 2.58, -9.9, -5.2, -1.9], "log10_prefactor": 17.4}, {"step": "2 H* → H2*, with no saddle by assumption", "times": "5/2", "values": "as above"}, {"step": "H2* → H2(g)", "times": "5/2", "values": "as above"}]}]}, "competing_reactions": {"fastest_steps_of_each_reactant_and_ligand": {"MoCp(CO)2(NO)*": [{"step": "MoCp(CO)2(NO)* → MoCpN(CO)2* + O*, with no saddle by assumption", "values": "as above"}, {"step": "MoCp(CO)2(NO)* → MoCp(CO)(NO)* + CO*", "rev-vdW-DF2": [-0.04, 0.55, 7.5, 8.5, 9.2], "r²SCAN+rVV10": [-0.13, 0.54, 7.6, 8.6, 9.3], "optB88-vdW": [-0.08, 0.53, 7.6, 8.6, 9.3], "RPBE": [-0.17, 0.59, 7.0, 8.1, 8.9], "bonds_at_the_saddle": "Mo–C 2.58 Å", "log10_prefactor": 13.3}, {"step": "MoCp(CO)2(NO)* → MoCp(CO)2* + NO*", "rev-vdW-DF2": [-0.37, 0.52, 7.4, 8.3, 9.0], "r²SCAN+rVV10": [-0.49, 0.51, 7.4, 8.4, 9.0], "optB88-vdW": [-0.37, 0.53, 7.2, 8.2, 8.9], "RPBE": [-0.38, 0.55, 7.0, 8.0, 8.7], "bonds_at_the_saddle": "Mo–O 2.92 Å", "log10_prefactor": 12.8}, {"step": "MoCp(CO)2(NO)* → MoCp(CO)2(NO)(g)", "rev-vdW-DF2": [6.14, 6.14, -44.8, -33.3, -25.3], "r²SCAN+rVV10": [6.77, 6.77, -51.5, -38.9, -30.0], "optB88-vdW": [5.96, 5.96, -42.8, -31.7, -23.9], "RPBE": [3.51, 3.51, -16.7, -10.2, -5.6], "log10_prefactor": 20.7}], "NH3*": [{"step": "NH3* + N* → NH2* + NH*", "values": "as above"}, {"step": "NH3* → NH2* + H*", "rev-vdW-DF2": [-0.83, 0.76, 5.8, 6.9, 7.7], "r²SCAN+rVV10": [-0.9, 0.78, 5.7, 6.8, 7.6], "optB88-vdW": [-0.82, 0.82, 5.2, 6.4, 7.3], "RPBE": [-0.65, 0.92, 4.1, 5.5, 6.5], "bonds_at_the_saddle": "N–H 1.33 Å", "log10_prefactor": 13.6}, {"step": "NH3* → NH3(g)", "rev-vdW-DF2": [1.12, 1.12, 4.3, 6.2, 7.5], "r²SCAN+rVV10": [1.21, 1.21, 3.3, 5.4, 6.8], "optB88-vdW": [1.12, 1.12, 4.3, 6.2, 7.4], "RPBE": [0.67, 0.67, 9.1, 10.2, 10.8], "log10_prefactor": 16.0}], "H2*": [{"step": "H2* → 2 H*", "rev-vdW-DF2": [-1.01, 0.07, 12.9, 12.9, 13.0], "r²SCAN+rVV10": [-1.13, 0.05, 13.0, 13.1, 13.1], "optB88-vdW": [-0.99, 0.09, 12.7, 12.8, 12.8], "RPBE": [-0.95, 0.07, 12.9, 12.9, 12.9], "bonds_at_the_saddle": "H–H 1.02 Å", "log10_prefactor": 13.5}, {"step": "H2* → H2(g)", "values": "as above"}], "(Cp)*": [{"step": "(Cp)* → CHCHCHCHCH*", "values": "as above"}, {"step": "(Cp)* → cyclo[CCHCHCHCH]* + H*", "rev-vdW-DF2": [-0.31, 0.75, 6.2, 7.3, 8.2], "r²SCAN+rVV10": [-0.41, 0.75, 6.2, 7.4, 8.2], "optB88-vdW": [-0.29, 0.8, 5.7, 6.9, 7.8], "RPBE": [-0.27, 0.78, 5.9, 7.1, 8.0], "bonds_at_the_saddle": "C–H 1.51 Å", "log10_prefactor": 14.0}], "CO*": [{"step": "CO* → C* + O*", "rev-vdW-DF2": [-1.73, 0.83, 3.9, 5.4, 6.4], "r²SCAN+rVV10": [-1.88, 0.9, 3.1, 4.7, 5.8], "optB88-vdW": [-1.71, 0.82, 4.0, 5.4, 6.4], "RPBE": [-1.4, 1.03, 1.8, 3.6, 4.9], "bonds_at_the_saddle": "C–O 1.88 Å", "log10_prefactor": 12.7}, {"step": "CO* → CO(g)", "values": "as above"}], "NO*": [{"step": "NO* → N* + O*", "note": "Its lowest proposed path had no saddle. Any further barrier is the height of a pose on that path over the lowest one.", "rev-vdW-DF2": [-3.16, 0.0, 13.0, 13.1, 13.1], "r²SCAN+rVV10": [-3.37, 0.0, 13.0, 13.1, 13.1], "optB88-vdW": [-3.22, 0.0, 13.0, 13.1, 13.1], "RPBE": [-3.12, 0.0, 13.0, 13.1, 13.1], "log10_prefactor": 13.1}, {"step": "NO* → NO(g)", "rev-vdW-DF2": [3.82, 3.82, -23.5, -16.5, -11.5], "r²SCAN+rVV10": [3.96, 3.96, -24.9, -17.7, -12.6], "optB88-vdW": [3.8, 3.8, -23.2, -16.2, -11.4], "RPBE": [2.97, 2.97, -14.3, -8.9, -5.1], "log10_prefactor": 17.2}]}, "the_precursor_alone": {"about": "One dose and purge of the precursor on the clean face at 400 °C, in rev-vdW-DF2's simulation.", "gases_given_off_less_taken_up_per_nm2": {"MoCp(CO)2(NO)(g)": -2.1, "CO(g)": 1.9, "H2(g)": 0.34, "N2(g)": 0.014, "HCN(g)": 0.0063}, "left_on_each_nm2": {"O*": 2.4, "MoCpN(CO)*": 1.9, "C2*": 0.4, "C*": 0.21, "N*": 0.11}, "one_of_its_routes": "MoCp(CO)2(NO)(g) → MoCpN(CO)* + CO(g) + O*", "steps": [{"step": "MoCp(CO)2(NO)(g) → MoCp(CO)2(NO)*", "values": "as above"}, {"step": "MoCp(CO)2(NO)* → MoCpN(CO)2* + O*, with no saddle by assumption", "values": "as above"}, {"step": "MoCpN(CO)2* → MoCpN(CO)* + CO*", "values": "as above"}, {"step": "CO* → CO(g)", "values": "as above"}]}, "by_thermodynamics": {"about": "Each reactant's most favourable overall reaction by itself or with the film, whatever its rate, among the calculated solids and this network's gases, by rev-vdW-DF2's free energy at 300 °C.", "MoCp(CO)2(NO)": {"reaction": "33/2 Mo(s) + MoCp(CO)2(NO)(g) → 7 Mo2C(s) + Mo2N(s) + 3/2 MoO2(s) + 5/2 H2(g)", "electronic energy, and free energy at 200, 300 and 400 °C with each gas at 1 bar, in eV": {"rev-vdW-DF2": [-10.91, -11.78, -11.79, -11.84], "r²SCAN+rVV10": [-10.81, -11.68, -11.7, -11.74], "optB88-vdW": [-10.86, -11.73, -11.75, -11.79], "RPBE": [-6.62, -7.49, -7.5, -7.54]}, "agreement": "The functionals agree on the sign at 300 °C, where they differ by up to 4.29 eV, or 40% of its mean size."}, "NH3": {"reaction": "2 Mo(s) + NH3(g) → Mo2N(s) + 3/2 H2(g)", "electronic energy, and free energy at 200, 300 and 400 °C with each gas at 1 bar, in eV": {"rev-vdW-DF2": [-0.29, -0.78, -0.82, -0.86], "r²SCAN+rVV10": [-0.12, -0.61, -0.64, -0.69], "optB88-vdW": [-0.35, -0.84, -0.88, -0.92], "RPBE": [0.37, -0.12, -0.16, -0.2]}, "agreement": "The functionals agree on the sign at 300 °C, where they differ by up to 0.72 eV, or 115% of its mean size."}, "H2": "none"}, "decomposition_in_the_gas": {"method": "Single points in Gaussian bases in our DFT code, on PBE0-D3(BJ) structures, for the single steps that a search with the learned potential OrbMol-v2 found likeliest. Saddles have transition-state theory's rates, and bonds that break without one a ceiling, from rejoining at every collision. The rates are for 10 Pa of the vapour in 100 Pa of N2, and are forward ones alone, so less is lost where the products rejoin. Surfaces, chains and routes of several steps aren't counted, and can be far faster. Against 5 measured rates of silanes' and aluminium alkyls' eliminations at high pressure, the rates were off by a mean factor of 18.1 in ωB97M-V, 19.8 in PBE0-D3(BJ) and 86.0 in r²SCAN-D4. As free-energy barriers, in ωB97M-V, 8 differences between them of over 0.2 eV (0.68 on average) were 29% off, and 100% had the right sign. So ωB97M-V missed our pass mark (tenfold, with differences under 50% off and 85% right in sign). No transition metal's rate was checked, nor the slowing at low pressure. These rates aren't in the simulation.", "MoCp(CO)2(NO)": {"fastest_at_400_°C": "MoCp(CO)2(NO) → MoCp(CO)(NO) + CO", "log10 of a ceiling on the calculated channels' forward rate per second at 200, 300 and 400 °C": {"ωB97M-V": [-3.8, 0.0, 2.7], "PBE0-D3(BJ)": [-7.1, -2.7, 0.4], "r²SCAN-D4": [-8.1, -3.5, -0.3], "ωB97M(2)": [-5.1, -1.0, 1.8], "CCSD(T)": [-4.5, -0.5, 2.2]}}, "NH3": {"fastest_at_400_°C": "NH3 → NH2 + H", "log10 of a ceiling on the calculated channels' forward rate per second at 200, 300 and 400 °C": {"ωB97M-V": [-38.2, -29.6, -23.6], "PBE0-D3(BJ)": [-36.8, -28.6, -22.7], "r²SCAN-D4": [-36.3, -28.1, -22.3], "ωB97M(2)": [-38.4, -29.8, -23.8], "CCSD(T)": [-37.9, -29.4, -23.5]}}, "H2": {"fastest_at_400_°C": "H2 → 2 H", "log10 of a ceiling on the calculated channels' forward rate per second at 200, 300 and 400 °C": {"ωB97M-V": [-39.8, -31.6, -25.8], "PBE0-D3(BJ)": [-38.0, -30.1, -24.5], "r²SCAN-D4": [-39.4, -31.3, -25.6], "ωB97M(2)": [-39.8, -31.6, -25.8], "CCSD(T)": [-40.2, -31.9, -26.1]}}}}, "simulated_growth": {"about": "Simulated every 25 °C. Growth is the metal's atoms a nm² in the last cycle, and counts from 0.15. It's unlimited, as in chemical vapour deposition, if it's over 30 or if a dose of the precursor by itself still deposits over a quarter as much after 200 to 1,900 s of it, on the shared steps, which lack any traps or routes that this cycle's add. That deposit may then still be changing, by tenfold or more. What one reactant deposits otherwise is named at about that share, and etching is a net loss of the metal. Such rates assume an endless supply of gas. Self-limited growth needn't be saturated, since the cycle may clear the residues that stop a reactant by itself. A window is where growth is self-limited, the metal's share of the deposit is within 9 at.% of the film's, the precursor doesn't go on depositing with its residues, and no foreign solid is named. One is named only if it's favoured at the end of every dose (in unlimited growth, of the precursor's), among the elements and the incomplete set of compounds, nearly all binary, that were calculated. The face also has to hold over one atom a nm² of each of its foreign elements, even if only in whole ligands, so a solid may be favoured within a window too. Of several, the one that gains most for each of its atoms is named, though another may be more stable. Wherever growth passed those tests as self-limited, up to five cycles were also run with the precursor's dose 100 times as long, and likewise with that of any co-reactant with Al or Zn. The precursor's part of a deposit is its metal, and that co-reactant's is all the rest. Unless that part was then under 4.5 atoms a nm², or under 7.5 times the usual growth, whole runs followed with the dose 10 and 100 times as long, and one that swings gives its mean. A rise from one length to the next is steep if each usual dose's length adds over 0.15 atoms a nm², and over a quarter of the usual growth. Growth doesn't count as self-limited where that part passes 45 atoms a nm² (80 for the precursor on a metal, with a co-reactant of Si or B, or with one of Al or Zn where the precursor alone deposits under 0.15) with or after a steep rise, even if it then levels off. Where the hundredfold dose gave under 45, but over 13.5 and over 22.5 times the usual growth, a dose 1,000 times as long was run too, which counts only if its own rise is steep. All those runs start from the clean face, which a longer dose can poison sooner, so a rise can be missed. The amounts are given up to 400 °C, and not for the further runs. All four functionals put every checked deposition from a halide, a carbonyl or RuO4 too far uphill, by about half of its enthalpy's mean size, so a lack of growth, or etching, may be false even where they agree.", "doubt": "The precursor's carbon has no sink in the model's main runs, so any that stays shuts the face, and limits the growth by assumption. A lack of deposition by the precursor alone, or a window's upper end, is therefore no sign that it's stable. In the other limit, if its carbon can also become graphite with no barrier, which may be too easy, the precursor alone first goes on depositing at 575 °C in rev-vdW-DF2. Only bare C atoms and chains become graphite, so any other fragments can jam the face, and delay that by over 100 K. Near or below the simulated amounts of O*, DFT's layers rebuild the face or react, so their saturation is unsure, and a real face may go on reacting.", "rev-vdW-DF2": {"outcomes": {"50 to 300 °C": "no growth of Mo, with solid C favoured", "325 to 350 °C": "no growth of Mo, with solid MoC favoured", "375 °C": "no growth of Mo, with solid MoN favoured", "400 to 650 °C": "self-limited growth, with solid MoC favoured"}, "°C": [100, 150, 200, 250, 300, 350, 400], "Mo in a cycle": [0, 0, 0, 0, 0, 0.081, 0.21], "Mo from the precursor alone, with no sink for its carbon": [0, 0, 0, 0, 0, 0, 0], "Mo from the precursor alone, if its residues can form solids, and its carbon graphite, with no barrier": [0, 0, 0, 0, 0, 0, 0], "still_changing_in_the_last_cycle": "350 to 375 °C", "earlier_cycles_that_did_grow_where_the_last_doesn't,_if_ten_or_more": {"375 °C": 78}, "C left in broken ligands by its first dose": [0, 0, 0, 0, 0.03, 0.19, 1.0], "at_375_°C_where_the_cycles_give_no_growth": {"left_on_each_nm2": {"O*": 13, "N*": 8.4, "CN*": 0.21, "C*": 0.08}, "most_limiting_step": "C* + O* → CO*, in the dose and purge of MoCp(CO)2(NO). Its barrier on the bare face is 2.56 eV. Made ten times faster both ways, it raises the growth a few cycles later from 0.067 to 0.2, the most of 1 tried that pile up no residue. Over the last 20 of 200 more cycles the mean growth is 0.26 with that haste, and 0.011 without."}}, "r²SCAN+rVV10": {"outcomes": {"50 to 300 °C": "no growth of Mo, with solid C favoured", "325 to 400 °C": "no growth of Mo, with solid MoC favoured", "425 to 450 °C": "no growth of Mo, with solid MoN favoured", "475 to 650 °C": "self-limited growth, with solid MoC favoured"}, "°C": [100, 150, 200, 250, 300, 350, 400], "Mo in a cycle": [0, 0, 0, 0, 0, 0, 0.069], "Mo from the precursor alone, with no sink for its carbon": [0, 0, 0, 0, 0, 0, 0], "Mo from the precursor alone, if its residues can form solids, and its carbon graphite, with no barrier": [0, 0, 0, 0, 0, 0, 0], "still_changing_in_the_last_cycle": "400 to 450 °C", "C left in broken ligands by its first dose": [0, 0, 0, 0, 0.0051, 0.04, 0.24], "at_400_°C_where_the_cycles_give_no_growth": {"left_on_each_nm2": {"O*": 12, "N*": 9.2, "C2*": 0.43, "CN*": 0.4}, "most_limiting_step": "None was found within a few cycles, but making C* + O* → CO* ten times faster both ways helps later. Over the last 20 of 200 more cycles the mean growth is 0.038 with that haste, and 1e-05 without. No other step was followed so long."}}, "optB88-vdW": {"outcomes": {"50 to 375 °C": "no growth of Mo, with solid C favoured", "400 to 550 °C": "self-limited growth, with solid C favoured", "575 to 650 °C": "self-limited growth, with solid MoC favoured"}, "°C": [100, 150, 200, 250, 300, 350, 400], "Mo in a cycle": [0, 0, 0, 0, 0, 0.096, 0.19], "Mo from the precursor alone, with no sink for its carbon": [0, 0, 0, 0, 0, 0, 0], "Mo from the precursor alone, if its residues can form solids, and its carbon graphite, with no barrier": [0, 0, 0, 0, 0, 0, 0], "C left in broken ligands by its first dose": [0, 0, 0, 0, 0.039, 0.21, 0.89], "at_375_°C_where_the_cycles_give_no_growth": {"left_on_each_nm2": {"O*": 8.1, "N*": 8.0, "C2*": 2.3, "C*": 0.89}, "most_limiting_step": "None was found within a few cycles, but making MoCpN(CO)2* → MoCpN(CO)* + CO* ten times faster both ways helps later. Over the last 20 of 200 more cycles the mean growth is 0.11 with that haste, and 0.028 without. No other step was followed so long."}}, "RPBE": {"outcomes": {"50 to 75 °C": "no growth of Mo, with solid Mo2C favoured", "100 to 300 °C": "no growth of Mo, with solid C favoured", "325 to 400 °C": "no growth of Mo", "425 °C": "self-limited growth", "450 °C": "self-limited growth, with solid C favoured", "475 to 650 °C": "self-limited growth, with solid Mo2C favoured"}, "°C": [100, 150, 200, 250, 300, 350, 400], "Mo in a cycle": [0, 0, 0, 0, 0.021, 0, 0.04], "Mo from the precursor alone, with no sink for its carbon": [0, 0, 0, 0, 0, 0, 0], "Mo from the precursor alone, if its residues can form solids, and its carbon graphite, with no barrier": [0, 0, 0, 0, 0, 0, 0], "still_changing_in_the_last_cycle": "300 and 400 °C", "earlier_cycles_that_did_grow_where_the_last_doesn't,_if_ten_or_more": {"300 °C": 25, "325 °C": 22, "350 °C": 21, "375 °C": 33, "400 °C": 41}, "C left in broken ligands by its first dose": [0, 0, 0, 0.0097, 0.096, 0.54, 2.1], "at_400_°C_where_the_cycles_give_no_growth": {"left_on_each_nm2": {"O*": 14, "N*": 7.7}}}, "rev-vdW-DF2, if every adsorbate crowds every other": {"50 to 325 °C": "no growth of Mo, with solid C favoured", "350 to 400 °C": "no growth of Mo, with solid MoC favoured", "425 to 500 °C": "no growth of Mo, with solid C favoured", "525 to 575 °C": "no growth of Mo, with solid MoC favoured", "600 to 650 °C": "self-limited growth, with solid MoC favoured"}}, "one_simulated_cycle": {"about": "Cycle 100 of rev-vdW-DF2's simulation at 400 °C, on each nm². Only the largest amounts are given.", "doses": [{"dose": "MoCp(CO)2(NO)", "gases_given_off_less_taken_up": {"CO(g)": 0.57, "H2(g)": 0.51, "MoCp(CO)2(NO)(g)": -0.21, "N2(g)": 0.039}, "left_after_its_purge": {"N*": 8.1, "O*": 8.0, "C2*": 2.8, "C*": 0.56, "CN*": 0.065}}, {"dose": "NH3", "gases_given_off_less_taken_up": {"H2(g)": 2.7, "NH3(g)": -1.9, "N2(g)": 0.54, "HCN(g)": 0.16, "CO(g)": 0.01}, "left_after_its_purge": {"N*": 8.6, "O*": 8.0, "C2*": 2.6, "C*": 0.54, "CN*": 0.26}}, {"dose": "H2", "gases_given_off_less_taken_up": {"HCN(g)": 0.7, "H2(g)": -0.37, "N2(g)": 0.037, "C2H4(g)": 0.012, "CO(g)": 0.0076}, "left_after_its_purge": {"N*": 8.1, "O*": 8.0, "C2*": 2.2, "C*": 0.86}}], "atoms_still_piling_up_in_each_cycle": {"O": 0.029}}, "simulated_window_up_to_400_°C": {"rev-vdW-DF2": "none", "r²SCAN+rVV10": "none", "optB88-vdW": "none", "RPBE": "none", "agreement": "No functional has one.", "rev-vdW-DF2, if every adsorbate crowds every other": "none", "self-limited growth, without the window's other conditions": {"rev-vdW-DF2": "400 °C", "r²SCAN+rVV10": "none", "optB88-vdW": "400 °C", "RPBE": "none"}}}